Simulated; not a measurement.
{"subject": "Diffusion of Ti along the coincidence interface of Mo(110) with N-terminated wurtzite AlN(000-1)", "series": ["Solutes and the host's own atoms diffusing along the coincidence interface of Mo(110) with N-terminated wurtzite AlN(000-1), in which the moving element changes", "Diffusion of Ti along interfaces of Mo (bcc), in which the liner or cap changes"], "method": "Plane-wave PAW r²SCAN, at a cutoff of 510 eV, with no spin–orbit coupling, zero-point energy, tunnelling or entropy. The periodic cell has 152 sites and one defect, 8.2 Å from its images. Its size is fixed, as are the atoms at its second interface, 13.3 Å away through the Mo and 10.5 Å on the other side. The perfect crystal's cell has 128 sites, and meshes that are about as dense. A learned potential proposed the defect's forms and the hops between them, some of several atoms at once, from 4.5 Å into the Mo, where heights are negative, to 1.0 Å beyond the interface. The guest wasn't tried on the sites of the AlN or inside that, where it may lie lower. An optimiser of ours then relaxed on r²SCAN's forces the forms that might be lowest, and the forms and saddles of the lowest routes, aiming at 0.03 eV/Å, on 5 k-points and with a Gaussian smearing of 0.25 eV. Those runs had no spin. It passed by those of the host's hops that the potential, corrected by the case's DFT results, put about 0.3 eV or more under their route's top. For some lesser hop it found only a path that stays under the route's top, and no saddle. Hops in which atoms pass from site to site in a ring round the cell were left out. Each relaxed hop was traced from end to end, in steps that move no atom by more than about 1 Å, so a short one may have no points but its ends and its top. No frequencies were calculated. Each energy is a single point on 30 k-points, with a search for lower electronic states, extrapolated from a smearing of 0.15 eV. There the program solves a few k-points and interpolates to the rest, and the search's trials take a coarser mesh. The other methods are such single points on r²SCAN's deciding structures, on 30 k-points, scaled to their own volume of Mo: PBEsol (480 eV, lengths × 0.9932) and RPBE (480 eV, lengths × 1.008). Lengths, charges and moments are r²SCAN's. A route is a chain of hops that carries Ti on without end, at least partly along the named direction, and its migration barrier is its highest point over that defect's lowest form. A guest and its vacancy or extra atom travel together, within about half the cell's width, so routes on which they part are left out. Each activation energy counts from the lowest state in its own cell, so where the interface binds the mover it can have a higher one than the crystal and still carry more. An activation energy adds the cost of forming that defect from the lowest state of Ti in the same cell, with the host's atoms taken from or given to the perfect crystal.", "known_errors": "In random cases without a gap, a second search, twice as hard and on another potential, changed the easiest direction's value by 0.03 eV on average (2% of the mean value), and by over 0.1 eV in 4 of 32, and the other direction's by 0.02 eV on average (1% of the mean value), and by over 0.1 eV in 3 of 32. In tests, mostly of metals' grain boundaries, a new search in a cell of about twice the area changed the easiest direction's value by 0.15 eV on average (8% of the mean value), and by over 0.1 eV in 7 of 12, and the other direction's by 0.13 eV on average (6% of the mean value), and by over 0.1 eV in 3 of 11. One ordered boundary or interface at 0 K isn't a real one, which is more disordered and has many routes.", "lab_check": "This sort missed its lab check, of activation energies along wires' interfaces. Differences between liners or caps were off by 0.39 eV, or 128% of their measured size. Real liners and caps are often amorphous, and ours are crystals.", "clean_interface": {"method": "r²SCAN", "surface_cells_of_wire_and_partner": [6, 5], "angle_between_their_shortest_lattice_vectors_deg": 19.5, "wire_strain_percent": 0, "partner_principal_strains_percent": [1.4, -0.6], "wire_thickness_A": 13.3, "partner_thickness_A": 10.4, "wire_atoms_in_a_full_layer": 12, "wire_atoms_added_at_the_interface": 0, "wires_outer_layers": [{"atoms": 12, "spacing_from_the_partners_first_layer_A": 2.01}], "pairs_across_the_interface": {"Mo-Al": {"shortest_A": 2.73, "within_3.3_A": {"pairs_per_nm2": 21.4, "mean_A": 2.97}}, "Mo-N": {"shortest_A": 2.14, "within_2.7_A": {"pairs_per_nm2": 21.4, "mean_A": 2.39}}}, "work_of_separation_J_m2": 4.03, "work_of_parting_one_layer_within_the_wire_J_m2": 5.54, "found_by": "learned potentials' searches over translations and the number of the wire's atoms, with the lowest forms relaxed in r²SCAN. The orientation and termination were chosen, and the interface was kept sharp."}, "in_the_perfect_crystal": [{"defect": "Ti on a site", "searched": {"PET-MAD": {"starts": 5, "forms": 1}, "r²SCAN": {"forms": 1}}, "forms": [{"form": "A", "Ti": {"neighbours_A": {"Mo": [2.74, 2.74, 2.74, 2.74, 2.74, 2.74, 2.74, 2.74, 3.14, 3.14, 3.14, 3.14, 3.14, 3.14]}, "next_atom_beyond_those_A": 4.46, "Voronoi_volume_A3": 15.8, "from_the_nearest_Mo_site_A": 0.0, "Bader_charge_e": 1.21}, "over_the_lowest_form_eV": {"r²SCAN": 0.0}}], "lowest_form_over_the_lowest_state_of_Ti_here_eV": {"r²SCAN": 0.0, "PBEsol": 0.0, "RPBE": 0.0}}, {"defect": "Ti in place of Mo, with one Mo vacancy", "searched": {"PET-MAD": {"starts": 25, "forms": 8, "paths": 19}, "r²SCAN": {"forms": 7, "paths": 3}}, "forms": [{"form": "A", "Ti": {"neighbours_A": {"Mo": [2.74, 2.74, 2.74, 2.74, 2.74, 2.74, 2.75, 2.75, 3.14, 3.14, 3.14, 3.14, 3.15, 3.15]}, "next_atom_beyond_those_A": 4.46, "Voronoi_volume_A3": 15.8, "from_the_nearest_Mo_site_A": 0.0, "Bader_charge_e": 1.21}, "emptiest_Mo_site_before_it_was_emptied": {"neighbours_A": {"Mo": [2.73, 2.73, 2.73, 2.73, 2.73, 2.73, 2.73, 2.73, 3.15, 3.15, 3.15, 3.15, 3.15, 3.15]}, "next_atom_beyond_those_A": 4.46, "Voronoi_volume_A3": 15.6}, "nearest_atom_to_that_site_now_A": 2.71, "Ti_to_that_A": 6.86, "over_the_lowest_form_eV": {"r²SCAN": 0.0}}, {"form": "B", "Ti": {"neighbours_A": {"Mo": [2.74, 2.74, 2.74, 2.74, 2.74, 2.74, 2.74, 2.74, 3.14, 3.14, 3.14, 3.14, 3.17, 3.17]}, "next_atom_beyond_those_A": 4.46, "Voronoi_volume_A3": 15.8, "from_the_nearest_Mo_site_A": 0.0, "Bader_charge_e": 1.19}, "emptiest_Mo_site_before_it_was_emptied": {"neighbours_A": {"Mo": [2.73, 2.73, 2.73, 2.73, 2.73, 2.73, 2.73, 2.73, 3.15, 3.15, 3.15, 3.15, 3.15, 3.15]}, "next_atom_beyond_those_A": 4.46, "Voronoi_volume_A3": 15.6}, "nearest_atom_to_that_site_now_A": 2.71, "Ti_to_that_A": 6.3, "over_the_lowest_form_eV": {"r²SCAN": 0.02}}, {"form": "C", "Ti": {"neighbours_A": {"Mo": [2.74, 2.74, 2.74, 2.74, 2.74, 2.74, 2.75, 2.75, 3.13, 3.13, 3.13, 3.13, 3.15, 3.15]}, "next_atom_beyond_those_A": 4.45, "Voronoi_volume_A3": 15.8, "from_the_nearest_Mo_site_A": 0.01, "Bader_charge_e": 1.21}, "emptiest_Mo_site_before_it_was_emptied": {"neighbours_A": {"Mo": [2.73, 2.73, 2.73, 2.73, 2.73, 2.73, 2.73, 2.73, 3.15, 3.15, 3.15, 3.15, 3.15, 3.15]}, "next_atom_beyond_those_A": 4.46, "Voronoi_volume_A3": 15.6}, "nearest_atom_to_that_site_now_A": 2.7, "Ti_to_that_A": 4.45, "over_the_lowest_form_eV": {"r²SCAN": 0.05}}, {"form": "D", "Ti": {"neighbours_A": {"Mo": [2.72, 2.72, 2.72, 2.76, 2.76, 2.76, 2.82, 3.09, 3.09, 3.09, 3.18, 3.18, 3.18]}, "next_atom_beyond_those_A": 4.36, "Voronoi_volume_A3": 17.5, "from_the_nearest_Mo_site_A": 0.09, "Bader_charge_e": 1.21}, "emptiest_Mo_site_before_it_was_emptied": {"neighbours_A": {"Mo": [2.73, 2.73, 2.73, 2.73, 2.73, 2.73, 2.73, 2.73, 3.15, 3.15, 3.15, 3.15, 3.15, 3.15]}, "next_atom_beyond_those_A": 4.46, "Voronoi_volume_A3": 15.6}, "nearest_atom_to_that_site_now_A": 2.64, "Ti_to_that_A": 2.64, "over_the_lowest_form_eV": {"r²SCAN": 0.14}}], "lowest_form_over_the_lowest_state_of_Ti_here_eV": {"r²SCAN": 3.07, "PBEsol": 2.99, "RPBE": 2.77}, "main_hops": [{"hop": 1, "between_forms": ["D", "D"], "atoms_that_move_A": [["Ti", 2.55]], "Ti_at_the_top": {"neighbours_A": {"Mo": [2.69, 2.69, 2.69, 2.69, 2.69, 2.69]}, "next_atom_beyond_those_A": 3.38, "Voronoi_volume_A3": 19.6, "Bader_charge_e": 1.18}, "top_over_its_two_ends_eV": {"r²SCAN": [1.12, 1.12]}, "top_over_the_lowest_form_eV": {"r²SCAN": 1.26}}, {"hop": 2, "between_forms": ["C", "D"], "atoms_that_move_A": [["Mo", 2.68]], "Mo_at_the_top": {"neighbours_A": {"Mo": [2.65, 2.65, 2.66, 2.69, 2.69, 2.7]}, "next_atom_beyond_those_A": 3.22, "Voronoi_volume_A3": 19.3, "Bader_charge_e": 0.09}, "top_over_its_two_ends_eV": {"r²SCAN": [1.44, 1.35]}, "top_over_the_lowest_form_eV": {"r²SCAN": 1.49}}], "lowest_route_in_any_direction": {"hops_in_a_repeat": 7, "repeat_A": 2.74, "highest_hop": 2, "migration_barrier_eV": {"r²SCAN": 1.49, "PBEsol": 1.4, "RPBE": 1.32}}}, {"defect": "Ti as an interstitial, or on a site beside an interstitial Mo atom", "not_calculated": "The learned potential put this defect's forms, and any routes that it found, over 1 eV above another's."}], "at_the_interface": [{"defect": "Ti on a site", "searched": {"PET-MAD": {"starts": 28, "forms": 12}, "r²SCAN": {"forms": 3}}, "forms": [{"form": "A", "Ti": {"height_A": -0.87, "neighbours_A": {"N": [2.27, 2.41]}, "next_atom_beyond_those_A": 2.71, "Voronoi_volume_A3": 14.8, "from_the_nearest_Mo_site_A": 0.17, "Bader_charge_e": 1.28}, "over_the_lowest_form_eV": {"r²SCAN": 0.0}}, {"form": "B", "Ti": {"height_A": -0.82, "neighbours_A": {"N": [2.2, 2.56], "Mo": [2.69, 2.71, 2.82, 2.83, 2.84, 2.89], "Al": [2.83]}, "next_atom_beyond_those_A": 2.98, "Voronoi_volume_A3": 15.0, "from_the_nearest_Mo_site_A": 0.21, "Bader_charge_e": 1.29}, "over_the_lowest_form_eV": {"r²SCAN": 0.05}}, {"form": "C", "Ti": {"height_A": -0.89, "neighbours_A": {"N": [2.34, 2.38]}, "next_atom_beyond_those_A": 2.66, "Voronoi_volume_A3": 14.8, "from_the_nearest_Mo_site_A": 0.11, "Bader_charge_e": 1.25}, "over_the_lowest_form_eV": {"r²SCAN": 0.08}}], "lowest_form_over_the_lowest_state_of_Ti_here_eV": {"r²SCAN": 0.0, "PBEsol": 0.0, "RPBE": 0.0}}, {"defect": "Ti in place of Mo, with one Mo vacancy", "searched": {"PET-MAD": {"starts": 292, "forms": 277, "paths": 271}, "r²SCAN": {"forms": 31, "paths": 15, "further_tops_looked_at": 2}}, "forms": [{"form": "A", "Ti": {"height_A": -0.82, "neighbours_A": {"N": [2.2, 2.51], "Mo": [2.69, 2.73, 2.8, 2.8, 2.85, 2.89], "Al": [2.81]}, "next_atom_beyond_those_A": 3.04, "Voronoi_volume_A3": 14.9, "from_the_nearest_Mo_site_A": 0.23, "Bader_charge_e": 1.3}, "emptiest_Mo_site_before_it_was_emptied": {"height_A": -0.99, "neighbours_A": {"N": [2.46, 2.48], "Mo": [2.62, 2.66, 2.7, 2.74, 2.76, 2.78], "Al": [2.73]}, "next_atom_beyond_those_A": 3.07, "Voronoi_volume_A3": 14.8}, "nearest_atom_to_that_site_now_A": 2.48, "Ti_to_that_A": 5.48, "over_the_lowest_form_eV": {"r²SCAN": 0.0}}, {"form": "B", "Ti": {"height_A": -0.81, "neighbours_A": {"N": [2.21, 2.51], "Mo": [2.69, 2.75, 2.81, 2.82, 2.83, 2.9], "Al": [2.81]}, "next_atom_beyond_those_A": 2.98, "Voronoi_volume_A3": 14.9, "from_the_nearest_Mo_site_A": 0.24, "Bader_charge_e": 1.3}, "emptiest_Mo_site_before_it_was_emptied": {"height_A": -1.02, "neighbours_A": {"N": [2.37, 2.62], "Mo": [2.62, 2.65, 2.72, 2.75, 2.77, 2.84, 3.09, 3.11, 3.12], "Al": [2.8]}, "next_atom_beyond_those_A": 3.13, "Voronoi_volume_A3": 14.8}, "nearest_atom_to_that_site_now_A": 2.38, "Ti_to_that_A": 4.54, "over_the_lowest_form_eV": {"r²SCAN": 0.05}}, {"form": "C", "Ti": {"height_A": -0.85, "neighbours_A": {"N": [2.1]}, "next_atom_beyond_those_A": 2.6, "Voronoi_volume_A3": 16.4, "from_the_nearest_Mo_site_A": 0.23, "Bader_charge_e": 1.33}, "emptiest_Mo_site_before_it_was_emptied": {"height_A": -1.03, "neighbours_A": {"N": [2.45, 2.48], "Mo": [2.61, 2.62, 2.67, 2.74, 2.84, 2.84, 3.04], "Al": [2.76]}, "next_atom_beyond_those_A": 3.1, "Voronoi_volume_A3": 14.7}, "nearest_atom_to_that_site_now_A": 2.51, "Ti_to_that_A": 2.51, "over_the_lowest_form_eV": {"r²SCAN": 0.07}}, {"form": "D", "Ti": {"height_A": -0.91, "neighbours_A": {"N": [1.99]}, "next_atom_beyond_those_A": 2.63, "Voronoi_volume_A3": 16.2, "from_the_nearest_Mo_site_A": 0.14, "Bader_charge_e": 1.27}, "emptiest_Mo_site_before_it_was_emptied": {"height_A": -1.02, "neighbours_A": {"N": [2.37, 2.62], "Mo": [2.62, 2.65, 2.72, 2.75, 2.77, 2.84, 3.09, 3.11, 3.12], "Al": [2.8]}, "next_atom_beyond_those_A": 3.13, "Voronoi_volume_A3": 14.8}, "nearest_atom_to_that_site_now_A": 2.38, "Ti_to_that_A": 2.89, "over_the_lowest_form_eV": {"r²SCAN": 0.47}}, {"form": "E", "Ti": {"height_A": -0.87, "neighbours_A": {"N": [2.04]}, "next_atom_beyond_those_A": 2.67, "Voronoi_volume_A3": 16.3, "from_the_nearest_Mo_site_A": 0.17, "Bader_charge_e": 1.25}, "emptiest_Mo_site_before_it_was_emptied": {"height_A": -1.0, "neighbours_A": {"N": [2.31, 2.85, 3.15], "Mo": [2.62, 2.65, 2.68, 2.71, 2.81, 2.84, 3.07, 3.12, 3.17, 3.19], "Al": [2.97, 3.14]}, "next_atom_beyond_those_A": 3.56, "Voronoi_volume_A3": 15.0}, "nearest_atom_to_that_site_now_A": 2.33, "Ti_to_that_A": 2.73, "over_the_lowest_form_eV": {"r²SCAN": 0.71}}, {"form": "F", "Ti": {"height_A": -0.85, "neighbours_A": {"N": [2.18]}, "next_atom_beyond_those_A": 2.63, "Voronoi_volume_A3": 16.1, "from_the_nearest_Mo_site_A": 0.2, "Bader_charge_e": 1.29}, "emptiest_Mo_site_before_it_was_emptied": {"height_A": -1.01, "neighbours_A": {"N": [2.19], "Mo": [2.62, 2.65, 2.68, 2.75, 2.77, 2.81], "Al": [2.99]}, "next_atom_beyond_those_A": 3.05, "Voronoi_volume_A3": 15.1}, "nearest_atom_to_that_site_now_A": 2.15, "Ti_to_that_A": 2.94, "over_the_lowest_form_eV": {"r²SCAN": 0.74}}, {"form": "G", "Ti": {"height_A": -0.89, "neighbours_A": {"N": [2.29, 2.38], "Mo": [2.56, 2.69, 2.76, 2.8, 2.83], "Al": [2.74]}, "next_atom_beyond_those_A": 3.09, "Voronoi_volume_A3": 15.7, "from_the_nearest_Mo_site_A": 0.26, "Bader_charge_e": 1.29}, "emptiest_Mo_site_before_it_was_emptied": {"height_A": -0.99, "neighbours_A": {"N": [2.14]}, "next_atom_beyond_those_A": 2.67, "Voronoi_volume_A3": 15.0}, "nearest_atom_to_that_site_now_A": 2.11, "Ti_to_that_A": 2.85, "over_the_lowest_form_eV": {"r²SCAN": 1.09}}], "lowest_form_over_the_lowest_state_of_Ti_here_eV": {"r²SCAN": 0.63, "PBEsol": 0.8, "RPBE": 0.5}, "main_hops": [{"hop": 1, "between_forms": ["F", "E"], "atoms_that_move_A": [["Ti", 2.86]], "Ti_at_the_top": {"height_A": -0.93, "neighbours_A": {"N": [2.18, 2.81], "Mo": [2.58, 2.62, 2.75, 2.87], "Al": [2.68]}, "next_atom_beyond_those_A": 3.0, "Voronoi_volume_A3": 18.1, "Bader_charge_e": 1.28}, "top_over_its_two_ends_eV": {"r²SCAN": [1.23, 1.26]}, "top_over_the_lowest_form_eV": {"r²SCAN": 1.97}}, {"hop": 2, "between_forms": ["one that isn't listed", "one that isn't listed"], "atoms_that_move_A": [["Mo", 2.79]], "Mo_at_the_top": {"height_A": -0.98, "neighbours_A": {"N": [2.33, 2.71], "Mo": [2.5, 2.57, 2.72, 2.99], "Al": [2.9]}, "next_atom_beyond_those_A": 3.04, "Voronoi_volume_A3": 17.6, "Bader_charge_e": 0.35}, "top_over_the_lowest_form_eV": {"r²SCAN": 2.03}}, {"hop": 3, "between_forms": ["D", "G"], "atoms_that_move_A": [["Ti", 2.97]], "Ti_at_the_top": {"height_A": -0.8, "neighbours_A": {"N": [2.39, 2.43, 2.57], "Al": [2.52], "Mo": [2.63, 2.65, 2.74, 2.82]}, "next_atom_beyond_those_A": 3.22, "Voronoi_volume_A3": 16.7, "Bader_charge_e": 1.33}, "top_over_its_two_ends_eV": {"r²SCAN": [1.66, 1.04]}, "top_over_the_lowest_form_eV": {"r²SCAN": 2.13}}], "lowest_route_along_[-111]": {"hops_in_a_repeat": 15, "repeat_A": {"[-111]": 5.46, "[1-12]": 0.0}, "highest_hop": 1, "migration_barrier_eV": {"r²SCAN": 1.97, "PBEsol": 1.94, "RPBE": 1.83}}, "lowest_route_along_[1-12]": {"hops_in_a_repeat": 15, "repeat_A": {"[-111]": 2.73, "[1-12]": 7.72}, "highest_hop": 3, "migration_barrier_eV": {"r²SCAN": 2.13, "PBEsol": 2.04, "RPBE": 2.02}}}, {"defect": "Ti as an interstitial, or on a site beside an interstitial Mo atom", "not_calculated": "The learned potential put this defect's forms, and any routes that it found, over 1 eV above another's."}], "result": {"in the perfect crystal": {"carried_in_r²SCAN_by": "Ti in place of Mo, with one Mo vacancy", "activation_energy_eV": {"r²SCAN": 4.56, "PBEsol": 4.38, "RPBE": 4.09}}, "along [-111]": {"carried_in_r²SCAN_by": "Ti in place of Mo, with one Mo vacancy", "activation_energy_eV": {"r²SCAN": 2.6, "PBEsol": 2.74, "RPBE": 2.33}}, "along [1-12]": {"carried_in_r²SCAN_by": "Ti in place of Mo, with one Mo vacancy", "activation_energy_eV": {"r²SCAN": 2.76, "PBEsol": 2.83, "RPBE": 2.52}}, "segregation_energy_eV_negative_if_bound": {"r²SCAN": -0.62, "PBEsol": -0.58, "RPBE": -0.56}, "easiest_top_over_the_lowest_state_in_the_perfect_crystal_eV": {"r²SCAN": 1.99, "PBEsol": 2.15, "RPBE": 1.77}, "easiest_direction_less_the_perfect_crystal_eV": {"r²SCAN": -1.96, "PBEsol": -1.65, "RPBE": -1.76}, "agreement": "The methods agree on the sign. In r²SCAN, PBEsol and RPBE the activation energy is lower along the interface. They span 0.31 eV, or 16% of the largest.", "with_the_segregation_energy_counted": {"about": "That difference plus the segregation energy is the change in the activation energy of the flux of Ti, while it's dilute and in equilibrium with the perfect crystal. A strongly bound one soon fills its sites, and then gains less.", "easiest_direction_less_the_perfect_crystal_eV": {"r²SCAN": -2.57, "PBEsol": -2.23, "RPBE": -2.32}, "agreement": "The methods agree on the sign. In r²SCAN, PBEsol and RPBE that flux has a lower activation energy along the interface. They span 0.34 eV, or 13% of the largest."}, "log10_rates": {"about": "The common logarithm of (kT/h) exp(−E/kT), per second, with that activation energy as E. The prefactor is assumed, and entropies and correlation are left out, so it may be off by a few powers of ten.", "at_100_C": {"easiest direction": {"r²SCAN": -22.2, "PBEsol": -24.1, "RPBE": -18.6, "spread": 5.5}, "perfect crystal": {"r²SCAN": -48.7, "PBEsol": -46.3, "RPBE": -42.3, "spread": 6.4}}, "at_400_C": {"easiest direction": {"r²SCAN": -6.3, "PBEsol": -7.4, "RPBE": -4.3, "spread": 3.1}, "perfect crystal": {"r²SCAN": -21.0, "PBEsol": -19.6, "RPBE": -17.5, "spread": 3.5}}}}, "structures": {"of": "Ti in place of Mo, with one Mo vacancy, at the interface, relaxed in r²SCAN", "cell_A": [[-2.7286, 7.7175, 0.0], [-10.9142, 0.0, 0.0], [-1.0442, -0.6612, 23.7837]], "interface_at_z_A": 11.89, "symbols": "N N N N N Al Al Al Al Al N N N N N Al Al Al Al Al Mo Mo Mo Mo Mo Mo Mo Mo Mo Mo Mo Mo N N N N N Al Al Al Al Al N N N N N Al Al Al Al Al N N N N N Al Al Al Al Al N N N N N Al Al Al Al Al N N N N N Al Al Al Al Al N N N N N Al Al Al Al Al Mo Mo Mo Mo Mo Mo Mo Mo Mo Mo Mo Mo Mo Mo Mo Mo Mo Mo Mo Mo Mo Mo Mo Mo Mo Mo Mo Mo Mo Mo Mo Mo Mo Mo Mo Mo Mo Mo Mo Mo Mo Mo Mo Mo Mo Mo Mo Mo Mo Mo Mo Mo Mo Mo Mo Mo Mo Mo Ti", "lowest_form_A": [[-8.13, 5.99, 20.38], [-5.42, 1.34, 20.42], [-5.43, 4.42, 20.34], [-2.67, -0.19, 20.37], [-2.71, 2.91, 20.39], [-6.33, -0.21, 21.06], [-6.36, 2.88, 21.02], [-6.3, 5.96, 21.0], [-3.6, 1.35, 21.03], [-3.64, 4.48, 21.0], [-2.67, 5.99, 20.38], [0.04, 1.34, 20.42], [0.03, 4.42, 20.34], [2.79, -0.19, 20.37], [2.75, 2.91, 20.39], [-0.88, -0.21, 21.06], [-0.9, 2.88, 21.02], [-0.84, 5.96, 21.0], [1.86, 1.35, 21.03], [1.82, 4.48, 21.0], [-7.07, 6.2, 23.65], [-5.21, 1.09, 23.52], [-6.07, 3.68, 23.65], [-4.33, 6.13, 23.61], [-2.48, 1.01, 23.63], [-3.35, 3.6, 23.63], [-1.61, 6.2, 23.65], [0.25, 1.09, 23.52], [-0.61, 3.68, 23.65], [1.13, 6.13, 23.61], [2.97, 1.01, 23.63], [2.11, 3.6, 23.63], [-0.95, -0.25, 12.74], [-6.4, 2.91, 12.92], [-6.39, 5.95, 12.99], [-3.61, 1.34, 12.78], [-3.66, 4.41, 12.85], [-8.2, 5.99, 13.49], [-5.47, 1.39, 13.48], [-5.47, 4.42, 13.51], [-2.75, -0.22, 13.49], [-2.67, 2.89, 13.52], [-8.18, 5.99, 15.38], [-5.42, 1.35, 15.37], [-5.44, 4.42, 15.4], [-2.7, -0.19, 15.38], [-2.72, 2.88, 15.4], [-0.91, -0.2, 16.0], [-6.38, 2.88, 15.96], [-6.36, 5.98, 15.97], [-3.63, 1.35, 16.0], [-3.64, 4.42, 16.0], [-6.35, -0.19, 17.88], [-6.37, 2.88, 17.87], [-6.35, 5.98, 17.86], [-3.64, 1.35, 17.89], [-3.63, 4.43, 17.89], [-8.15, 5.98, 18.48], [-5.44, 1.34, 18.5], [-5.44, 4.43, 18.46], [-2.7, -0.2, 18.48], [-2.71, 2.89, 18.49], [4.53, -0.14, 12.84], [-0.86, 2.88, 13.04], [-0.95, 5.93, 13.03], [1.8, 1.25, 12.74], [1.78, 4.49, 12.84], [-2.73, 5.95, 13.52], [0.01, 1.31, 13.48], [0.02, 4.43, 13.53], [2.71, -0.23, 13.51], [2.67, 2.89, 13.34], [-2.74, 5.97, 15.4], [0.03, 1.31, 15.37], [0.03, 4.43, 15.43], [2.75, -0.19, 15.39], [2.72, 2.88, 15.31], [4.56, -0.19, 15.99], [-0.89, 2.87, 15.98], [-0.9, 5.97, 15.98], [1.83, 1.35, 15.98], [1.84, 4.43, 15.97], [-0.9, -0.19, 17.89], [-0.9, 2.87, 17.88], [-0.9, 5.98, 17.87], [1.82, 1.35, 17.88], [1.84, 4.44, 17.87], [-2.7, 5.98, 18.49], [0.02, 1.34, 18.5], [0.02, 4.43, 18.46], [2.76, -0.19, 18.48], [2.74, 2.9, 18.49], [-6.88, 5.58, 2.03], [-5.06, 0.45, 2.02], [-5.95, 3.0, 2.01], [-4.13, 5.59, 2.04], [-2.34, 0.44, 2.0], [-3.24, 3.0, 2.02], [-2.31, 4.3, 4.26], [-3.23, 6.88, 4.25], [-1.4, 1.72, 4.27], [-5.04, 4.3, 4.26], [-5.96, 6.88, 4.25], [-4.14, 1.73, 4.25], [-3.21, 3.02, 6.48], [-4.12, 5.6, 6.5], [-2.31, 0.45, 6.48], [-5.94, 3.03, 6.48], [-6.86, 5.59, 6.48], [-5.04, 0.45, 6.5], [-4.13, 1.75, 8.68], [-5.03, 4.33, 8.68], [-5.9, 6.9, 8.75], [-1.4, 1.75, 8.75], [-2.33, 4.32, 8.73], [-3.19, 6.89, 8.72], [-5.98, 3.05, 10.86], [-6.74, 5.66, 10.88], [-2.29, 0.55, 10.87], [-3.33, 3.02, 10.87], [-1.42, 5.58, 2.04], [0.4, 0.45, 2.02], [-0.49, 3.0, 2.01], [1.32, 5.59, 2.04], [3.12, 0.44, 2.0], [2.22, 3.0, 2.02], [3.14, 4.3, 4.26], [2.23, 6.88, 4.25], [4.05, 1.72, 4.25], [0.42, 4.3, 4.27], [-0.51, 6.88, 4.27], [1.33, 1.73, 4.26], [2.25, 3.02, 6.51], [1.32, 5.59, 6.48], [3.16, 0.45, 6.49], [-0.49, 3.02, 6.48], [-1.38, 5.59, 6.49], [0.43, 0.46, 6.53], [1.34, 1.75, 8.77], [0.47, 4.3, 8.73], [-0.45, 6.88, 8.73], [4.04, 1.72, 8.75], [3.17, 4.3, 8.7], [2.27, 6.87, 8.7], [0.5, 0.45, 10.89], [-0.6, 3.04, 10.94], [-1.21, 5.6, 10.91], [3.22, 0.41, 10.88], [1.37, 5.48, 10.89], [3.12, 8.14, 10.9], [-4.06, 5.64, 11.07]], "top_of_the_easiest_route_A": [[-8.13, 5.99, 20.38], [-5.42, 1.34, 20.42], [-5.43, 4.42, 20.34], [-2.67, -0.19, 20.37], [-2.71, 2.91, 20.39], [-6.33, -0.21, 21.06], [-6.36, 2.88, 21.02], [-6.3, 5.96, 21.0], [-3.6, 1.35, 21.03], [-3.64, 4.48, 21.0], [-2.67, 5.99, 20.38], [0.04, 1.34, 20.42], [0.03, 4.42, 20.34], [2.79, -0.19, 20.37], [2.75, 2.91, 20.39], [-0.88, -0.21, 21.06], [-0.9, 2.88, 21.02], [-0.84, 5.96, 21.0], [1.86, 1.35, 21.03], [1.82, 4.48, 21.0], [-7.07, 6.2, 23.65], [-5.21, 1.09, 23.52], [-6.07, 3.68, 23.65], [-4.33, 6.13, 23.61], [-2.48, 1.01, 23.63], [-3.35, 3.6, 23.63], [-1.61, 6.2, 23.65], [0.25, 1.09, 23.52], [-0.61, 3.68, 23.65], [1.13, 6.13, 23.61], [2.97, 1.01, 23.63], [2.11, 3.6, 23.63], [-0.82, -0.24, 12.74], [-6.26, 2.9, 13.01], [-6.32, 5.93, 12.93], [-3.52, 1.33, 12.79], [-3.51, 4.41, 12.85], [-8.13, 5.96, 13.47], [-5.36, 1.35, 13.47], [-5.33, 4.44, 13.48], [-2.65, -0.25, 13.47], [-2.6, 2.88, 13.54], [-8.12, 5.98, 15.36], [-5.36, 1.33, 15.37], [-5.36, 4.43, 15.39], [-2.64, -0.2, 15.36], [-2.66, 2.88, 15.41], [-0.84, -0.2, 16.0], [-6.29, 2.88, 15.97], [-6.3, 5.97, 15.96], [-3.57, 1.33, 16.0], [-3.58, 4.43, 16.01], [-6.32, -0.19, 17.88], [-6.32, 2.88, 17.87], [-6.32, 5.98, 17.86], [-3.6, 1.34, 17.89], [-3.59, 4.44, 17.89], [-8.12, 5.99, 18.48], [-5.4, 1.34, 18.5], [-5.41, 4.43, 18.46], [-2.67, -0.2, 18.48], [-2.68, 2.89, 18.49], [4.58, -0.18, 12.81], [-0.82, 2.89, 13.01], [-0.83, 5.96, 12.94], [1.92, 1.34, 12.76], [1.85, 4.39, 12.89], [-2.6, 5.96, 13.54], [0.1, 1.35, 13.47], [0.06, 4.43, 13.53], [2.78, -0.23, 13.5], [2.85, 2.89, 13.52], [-2.66, 5.98, 15.4], [0.1, 1.32, 15.37], [0.08, 4.43, 15.43], [2.81, -0.19, 15.39], [2.8, 2.88, 15.4], [4.62, -0.2, 15.99], [-0.84, 2.87, 15.99], [-0.84, 5.98, 15.99], [1.88, 1.34, 16.01], [1.88, 4.43, 16.0], [-0.86, -0.19, 17.88], [-0.87, 2.87, 17.89], [-0.86, 5.98, 17.88], [1.86, 1.35, 17.9], [1.87, 4.44, 17.88], [-2.67, 5.98, 18.49], [0.05, 1.34, 18.51], [0.05, 4.43, 18.46], [2.79, -0.19, 18.49], [2.78, 2.9, 18.49], [-6.91, 5.56, 2.04], [-5.09, 0.43, 2.02], [-5.98, 2.99, 2.01], [-4.17, 5.58, 2.04], [-2.37, 0.43, 2.0], [-3.27, 2.98, 2.02], [-2.37, 4.28, 4.25], [-3.28, 6.86, 4.24], [-1.46, 1.71, 4.25], [-5.09, 4.28, 4.26], [-6.01, 6.86, 4.25], [-4.19, 1.71, 4.24], [-3.28, 3.0, 6.48], [-4.21, 5.56, 6.48], [-2.39, 0.43, 6.47], [-6.02, 3.0, 6.48], [-6.93, 5.56, 6.48], [-5.12, 0.42, 6.49], [-4.24, 1.7, 8.68], [-5.1, 4.3, 8.73], [-6.0, 6.84, 8.73], [-1.53, 1.7, 8.72], [-2.41, 4.26, 8.67], [-3.27, 6.89, 8.67], [-5.18, 0.34, 10.83], [-6.13, 2.98, 10.89], [-6.85, 5.6, 10.86], [-2.34, 0.43, 10.84], [-3.44, 2.83, 10.94], [-1.45, 5.56, 2.03], [0.37, 0.43, 2.02], [-0.52, 2.99, 2.01], [1.29, 5.58, 2.04], [3.09, 0.43, 2.0], [2.19, 2.98, 2.02], [3.09, 4.28, 4.26], [2.17, 6.86, 4.25], [3.99, 1.71, 4.25], [0.37, 4.28, 4.26], [-0.56, 6.86, 4.26], [1.28, 1.71, 4.24], [2.16, 3.0, 6.51], [1.25, 5.56, 6.5], [3.07, 0.41, 6.49], [-0.56, 3.0, 6.46], [-1.46, 5.57, 6.47], [0.33, 0.43, 6.49], [1.24, 1.73, 8.67], [0.31, 4.32, 8.75], [-0.57, 6.87, 8.8], [3.94, 1.7, 8.73], [3.06, 4.28, 8.7], [2.15, 6.84, 8.72], [0.25, 0.48, 10.85], [-0.65, 2.91, 10.89], [3.12, 0.5, 10.87], [2.01, 3.05, 10.91], [1.28, 5.51, 10.95], [-3.01, 5.37, 10.96]]}, "run_times": ["search for forms and paths on the learned potential PET-MAD, 15 runs (127 to 152 atoms): 2 to 3,904 s each on 8 vCPUs (AMD EPYC, AMD EPYC 9755, Intel Xeon).", "search for forms and paths on the learned potential PET-MAD, 2 runs (151 to 153 atoms): 3,902 to 9,555 s each on 16 vCPUs (AMD EPYC 9755).", "force constants on the learned potential PET-MAD, from which DFT's optimiser starts, 12 runs (151 to 152 atoms): 50 to 427 s each on 8 vCPUs (AMD EPYC 9755).", "r²SCAN relaxations of forms, paths and saddles in the DFT code, 13 runs (151 to 152 atoms): 14 to 256 s each on one H100.", "r²SCAN single point, with a search for lower electronic states, in the DFT code, 20 runs (127 to 152 atoms): 38 to 55 s each on one H100.", "PBEsol stresses of the perfect crystal, for its lattice, in the DFT code (1 atoms): 5 s on 16 vCPUs (AMD EPYC).", "PBEsol single point, with a search for lower electronic states, in the DFT code, 10 runs (127 to 152 atoms): 23 to 34 s each on one H100.", "RPBE stresses of the perfect crystal, for its lattice, in the DFT code (1 atoms): 4 s on 16 vCPUs (AMD EPYC).", "RPBE single point, with a search for lower electronic states, in the DFT code, 10 runs (127 to 152 atoms): 18 to 33 s each on one H100.", "r²SCAN single point, with a search for lower electronic states, in the DFT code (152 atoms): 37 s on one H200.", "PBEsol single point, with a search for lower electronic states, in the DFT code (152 atoms): 24 s on one H200.", "RPBE single point, with a search for lower electronic states, in the DFT code (152 atoms): 29 s on one H200.", "r²SCAN relaxations of forms, paths and saddles in the DFT code, 9 runs (127 to 128 atoms): 319 to 1,730 s each on 8 vCPUs (AMD EPYC, Intel Xeon).", "r²SCAN single point, with a search for lower electronic states, in the DFT code (128 atoms): 387 s on 16 vCPUs (AMD EPYC).", "PBEsol single point, with a search for lower electronic states, in the DFT code (128 atoms): 217 s on 16 vCPUs (AMD EPYC).", "RPBE single point, with a search for lower electronic states, in the DFT code (128 atoms): 160 s on 16 vCPUs (AMD EPYC)."]}